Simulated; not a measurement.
{"formula": "Tb12Os5C15", "space_group": "P-62m", "property": "magnetic moments under pressure", "method": {"name": "r²SCAN, from cells of slightly less and more volume with the shape and atoms relaxed, at 0 K", "program": "our DFT code", "known_error": "In our tests of r²SCAN on three strongly magnetic metals, the net moment's fall with pressure was within 12% of the measured one in two of them, but three times too small in YFe₂, and in 29 crystals whose d ln m/d ln V was 1 or more, another meta-GGA found no magnetic order in half, and typically differed by a factor of two in the rest; none of those tests used our PAW files with 4f in the core."}, "notes": ["The values leave out spin–orbit coupling.", "The remaining notes are on the crystal's structure and ground state.", "Tb is calculated as trivalent, with its 4f electrons held in the core, so their moment and levels are left out. Its PAW file is pslibrary's, regenerated with an added f projector that was set by agreement with VASP.", "The ground state's values with spin–orbit coupling are our DFT code's without it, plus the changes that VASP finds in r²SCAN, since our DFT code can't add it with our PAW files that hold 4f electrons in the core."], "caution": "The crystal's structure or ground state is in some doubt; see the notes after the results.", "structure": {"cell": {"a": 10.713, "c": 5.101}, "sites": [["Tb", "3f", 0.2064, 0, 0], ["Tb", "3f", 0.5656, 0, 0], ["Tb", "6k", 0.1839, 0.4559, 0.5], ["Os", "2c", "1/3", "2/3", 0], ["Os", "3g", 0.8392, 0, 0.5], ["C", "3g", 0.2068, 0, 0.5], ["C", "3g", 0.5408, 0, 0.5], ["C", "3g", 0.6651, 0, 0.5], ["C", "6j", 0.1855, 0.4697, 0]], "relaxed_in": "r²SCAN", "starting_structure": "a calculated one from the Materials Project"}, "values": {"log_moment_slope_with_log_volume": null, "hydrostatic_bulk_modulus_GPa": 127}, "ground_state": {"method": "r²SCAN", "program": "our DFT code", "energy_above_hull_meV_per_atom": 0, "magnetic_order_without_4f_moments": "ferromagnetic", "kind_of_order_is_decided_in_this_method": false}, "notes_on_the_results": {"notes": ["With 2% less and more volume (steps of 0.02 in ln V), and the shape and atoms relaxed, in the same magnetic order, the pressure changes by +2.64 and −2.44 GPa, which is a bulk modulus of 127 GPa. Each 1% of volume changes a by 0.32% and c by 0.36%.", "The moments are too weak for a slope, at 0.049 μB per atom. From the squeezed cell to the stretched one, the integral of the spin density's size is 0.000, 0.049 and 0.066 μB per atom.", "The remaining notes are on the crystal's structure and ground state.", "The magnetic order is undecided, since a rougher run with opposed spins, which are slight within the atomic spheres, ended near or below parallel spins and wasn't followed up. DFT often gives a metal weak moments, outside its 4f shells, that the real one lacks, so this one's may not be real. In the real crystal, ordered 4f spins can induce such weak moments, and set their order."]}, "run_times": {"this_property": ["Our DFT code, r²SCAN relaxation in a fixed cell, 6 runs (32 atoms, 250 k-points, spin-polarised): from 3.4 min (3 steps) to 15 min (6 steps) on 16 vCPUs, summing to 43 min."]}}